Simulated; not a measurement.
{"material": "amorphous Ge₃₁Se₆₃Te₆", "family": "infrared chalcogenide glasses", "design": {"base": "Se", "second": "Ge", "second_percent": 31, "third": "Te", "third_percent": 6, "fourth": null, "fourth_percent": 0}, "nominal_atomic_percent": {"Ge": 31.0, "Se": 63.0, "Te": 6.0}, "method": "One cell of this glass, which learned potentials quenched from the melt and DFT then relaxed. One cell's values scatter about the glass's. The melts were cooled under a load, which was chosen to bring six trial glasses near their measured densities. So fast a quench leaves more disorder than a real glass has, and the composition may really crystallise or unmix. VASP then calculated the cells in r²SCAN+rVV10 at one k-point, without spin. A cell counts as relaxed if no force is over 0.15 eV/Å. A learned potential proposes how the ions follow a strain or a field, and directions in which it slides are pinned. That can leave one cell's modulus a fifth too high. The moduli are Voigt's averages, an upper bound. Neighbours are counted within 0.4 Å of the sum of their covalent radii but not across four-membered rings, and their means are over the atoms. The mean bond length averages each kind of bond's median. The formation energy is from the elements' crystals and molecules, whose runs had their own cutoff and k-meshes, with no correction. The electrons' responses are plain r²SCAN's. The spectrum is of independent electrons on a finer mesh, with the empty bands raised by HSE06's shift. Tauc's line is fitted where α is 100,000 to 400,000 per cm. The index is at 1550 nm, from that spectrum alone. The index leaves out the defects' absorption, below the Tauc gap or under 0.25 eV in r²SCAN. A nearly gapless cell's index can be a fifth from the others'.", "check_against_measurements": {"summary": "Against measurements on chalcogenide films and glasses, this method's mean error, and its root-mean-square error in a change, were: density 3% low and 4% (32 cases, and 1 with no value); Young's modulus 14% low and 20% (32 cases); index 7% high and 11% (18 cases); dielectric constant κ 4% high and 24% (8 cases, and 2 with no value); Tauc gap 22% low and 29% (27 cases). Over amorphous materials of all sorts, they were 1% high and 2% for 50 bond lengths, and 1% high and 13% for 53 coordination numbers. Between like materials the Tauc gap did no better than predicting no change. There were too few cases to judge dielectric constant κ. No formation energy or thermal conductivity was compared.", "properties": {"density": {"bar": "met", "least_change_taken_as_resolved": "10%"}, "Young's modulus": {"bar": "missed, with an error in a change of 20%, against a bar of 13% and 44% for predicting no change", "least_change_taken_as_resolved": "22%"}, "refractive index": {"bar": "missed, with an error in a change of 11%, against a bar of 3.5% and 22% for predicting no change", "least_change_taken_as_resolved": "13%"}, "mean bond length": {"bar": "missed, with an error in a change of 2.7% among films, against a bar of 2% and 22% for predicting no change", "least_change_taken_as_resolved": "4%"}, "mean coordination number": {"bar": "missed, with an error in a change of 13% (15% among films), against a bar of 10% and 69% for predicting no change", "least_change_taken_as_resolved": "17%"}}, "failed": {"Tauc gap, between like materials": "an error in a change of 29%, against a bar of 9% and 24% for predicting no change"}}, "atoms_in_the_cell": {"Ge": 31, "Se": 63, "Te": 6}, "density_g_per_cm3": 4.262, "youngs_modulus_gpa": 16.116, "mean_coordination": 2.6, "mean_bond_length_angstrom": 2.409, "formation_energy_ev_per_atom": -0.164, "bulk_modulus_gpa": 11.775, "shear_modulus_gpa": 6.335, "failures": [], "structure_from_the_learned_potential": {"cubic_cell_side_angstrom": 14.571, "positions_angstrom": {"Ge": [[8.135, 4.961, 12.949], [9.511, 8.434, 7.438], [2.987, 5.835, 7.155], [10.723, 12.99, 6.38], [0.953, 3.652, 5.168], [14.384, 8.723, 11.13], [6.526, 13.712, 0.993], [6.793, 8.501, 13.234], [13.138, 11.345, 2.056], [3.979, 13.678, 2.824], [0.264, 6.243, 12.94], [1.5, 0.617, 4.783], [11.817, 2.278, 1.0], [13.943, 4.741, 2.014], [13.395, 12.001, 12.86], [8.332, 7.149, 4.204], [11.319, 13.825, 0.548], [5.443, 6.13, 4.279], [9.195, 1.053, 6.534], [8.746, 1.34, 13.025], [8.69, 3.272, 9.797], [13.706, 11.332, 5.791], [6.596, 10.755, 10.424], [2.446, 8.583, 8.371], [10.06, 8.935, 10.637], [0.198, 2.818, 13.756], [3.228, 0.681, 9.989], [5.78, 2.251, 9.806], [14.39, 0.341, 11.08], [6.643, 0.081, 4.053], [8.784, 7.732, 0.725]], "Se": [[9.579, 5.589, 0.146], [12.75, 12.624, 7.54], [6.015, 9.124, 8.755], [9.745, 1.057, 1.031], [4.876, 13.393, 4.995], [3.441, 12.918, 10.414], [13.163, 0.389, 1.498], [7.413, 5.144, 3.349], [3.49, 5.703, 3.023], [7.267, 1.912, 5.43], [0.357, 9.614, 9.001], [11.784, 3.923, 2.656], [2.33, 7.835, 6.095], [10.888, 11.605, 1.313], [12.131, 0.924, 10.551], [13.522, 6.414, 0.367], [13.163, 12.784, 3.963], [9.856, 11.211, 5.063], [9.714, 6.541, 5.992], [3.982, 10.364, 8.402], [4.638, 12.247, 1.082], [9.847, 8.303, 2.745], [7.295, 13.865, 13.404], [11.51, 13.507, 12.77], [6.55, 6.484, 11.993], [4.288, 2.06, 11.618], [1.027, 1.438, 9.397], [9.098, 13.748, 7.951], [8.895, 11.172, 10.588], [3.161, 6.575, 9.416], [12.423, 3.085, 13.434], [1.474, 4.293, 12.442], [12.619, 9.842, 12.337], [11.641, 9.022, 8.188], [4.979, 4.882, 6.275], [10.121, 3.049, 7.751], [5.393, 10.208, 12.448], [1.68, 13.933, 2.746], [0.91, 0.659, 13.169], [14.028, 1.829, 4.944], [13.325, 6.605, 11.121], [0.117, 11.951, 0.316], [8.048, 13.226, 2.79], [9.066, 9.249, 13.444], [6.303, 8.289, 4.745], [8.279, 10.32, 6.565], [6.697, 4.357, 9.184], [1.152, 4.347, 7.401], [6.979, 3.009, 13.573], [2.977, 2.475, 4.604], [1.692, 13.827, 6.762], [9.932, 4.444, 11.382], [0.101, 5.627, 4.084], [6.442, 8.023, 0.953], [0.162, 12.562, 10.971], [8.406, 7.573, 9.319], [10.781, 0.362, 4.963], [4.513, 1.276, 8.08], [5.378, 1.085, 2.16], [7.846, 1.097, 10.261], [5.747, 12.894, 9.704], [1.806, 9.431, 2.753], [0.904, 3.049, 1.443]], "Te": [[13.813, 8.925, 2.882], [1.859, 8.284, 12.647], [2.91, 7.606, 1.425], [12.524, 2.126, 8.244], [1.742, 11.431, 5.944], [12.851, 8.876, 5.698]]}}, "structure_relaxed_by_dft": {"cubic_cell_side_angstrom": 14.603, "positions_angstrom": {"Ge": [[8.171, 5.0, 12.932], [9.531, 8.386, 7.503], [2.845, 5.82, 7.14], [10.667, 13.032, 6.399], [0.954, 3.536, 5.281], [14.437, 8.817, 11.139], [6.572, 13.826, 1.008], [6.843, 8.55, 13.251], [13.093, 11.428, 2.0], [3.984, 13.686, 2.835], [0.371, 6.271, 12.951], [1.517, 0.467, 4.898], [11.93, 2.324, 0.993], [14.145, 4.699, 2.048], [13.342, 12.128, 12.829], [8.256, 7.225, 4.205], [11.34, 13.919, 0.506], [5.339, 6.249, 4.238], [9.206, 1.166, 6.678], [8.794, 1.457, 13.022], [8.557, 3.328, 9.697], [13.604, 11.272, 5.75], [6.645, 10.688, 10.415], [2.463, 8.654, 8.313], [10.123, 8.882, 10.708], [0.286, 2.825, 13.742], [3.211, 0.458, 10.278], [5.715, 2.147, 10.085], [14.41, 0.5, 10.971], [6.636, 0.173, 4.115], [8.826, 7.74, 0.728]], "Se": [[9.623, 5.601, 0.124], [12.685, 12.523, 7.543], [6.071, 9.045, 8.752], [9.834, 1.156, 1.041], [4.861, 13.478, 5.034], [3.579, 12.704, 10.58], [13.245, 0.396, 1.437], [7.31, 5.251, 3.302], [3.484, 5.892, 2.792], [7.248, 1.947, 5.532], [0.408, 9.749, 9.032], [11.964, 3.939, 2.683], [2.181, 7.837, 6.074], [10.845, 11.699, 1.271], [12.404, 1.617, 10.422], [13.834, 6.458, 0.458], [13.117, 12.806, 3.955], [9.804, 11.241, 5.091], [9.552, 6.522, 6.021], [4.097, 10.343, 8.169], [4.712, 12.3, 1.076], [9.873, 8.288, 2.769], [7.365, 13.967, 13.463], [11.526, 13.684, 12.76], [6.548, 6.532, 12.032], [4.332, 1.826, 11.939], [1.188, 1.21, 9.198], [9.097, 13.812, 8.019], [8.962, 11.075, 10.675], [3.116, 6.638, 9.387], [12.544, 3.18, 13.46], [1.577, 4.318, 12.452], [12.649, 9.908, 12.347], [11.746, 8.781, 8.18], [4.847, 4.906, 6.151], [9.867, 3.215, 7.73], [5.436, 10.247, 12.463], [1.677, 13.868, 2.808], [0.968, 0.684, 13.07], [14.067, 1.718, 4.959], [13.412, 6.663, 11.183], [0.037, 12.058, 0.281], [8.091, 13.411, 2.823], [9.143, 9.259, 13.469], [6.231, 8.394, 4.739], [8.316, 10.31, 6.675], [6.416, 4.326, 9.472], [1.022, 4.309, 7.506], [7.006, 3.085, 13.624], [3.009, 2.333, 4.859], [1.678, 13.625, 6.829], [9.877, 4.447, 11.317], [0.217, 5.532, 4.163], [6.48, 8.08, 0.936], [0.042, 12.695, 10.944], [8.426, 7.527, 9.406], [10.714, 0.406, 5.03], [4.566, 1.083, 8.356], [5.353, 1.097, 2.189], [7.893, 1.124, 10.351], [5.811, 12.817, 9.729], [1.67, 9.519, 2.753], [0.998, 2.962, 1.416]], "Te": [[13.7, 8.993, 2.795], [1.909, 8.358, 12.639], [2.991, 7.9, 1.332], [13.119, 1.738, 7.947], [1.609, 11.265, 5.87], [12.77, 8.807, 5.659]]}}, "run_times": ["melt and quench on a learned NEP in LAMMPS, and an anneal on PET-MAD-S 1.6, 6 runs (100 atoms): 1,146 to 5,193 s each on 4 vCPUs (AMD EPYC, Intel Xeon).", "r²SCAN+rVV10 relaxation in VASP, 6 runs (100 atoms): 609 to 1,666 s each on 16 vCPUs (AMD EPYC, Intel Xeon).", "r²SCAN response to a field in VASP, 4 runs (100 atoms): 1,063 to 2,547 s each on 16 vCPUs (AMD EPYC, Intel Xeon).", "r²SCAN+rVV10 force constants in VASP, 4 runs (100 atoms): 454 to 828 s each on 16 vCPUs (AMD EPYC, Intel Xeon).", "r²SCAN+rVV10 elastic constants in VASP, 6 runs (100 atoms): 857 to 1,342 s each on 16 vCPUs (AMD EPYC).", "HSE06 levels in VASP, 4 runs (100 atoms): 148 to 234 s each on 16 vCPUs (AMD EPYC, Intel Xeon).", "r²SCAN optical spectrum in VASP, 4 runs (100 atoms): 426 to 684 s each on 16 vCPUs (AMD EPYC, Intel Xeon)."]}